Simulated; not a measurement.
{"formula": "Rb2MnGeTe4", "space_group": "I-42m", "property": "band gap", "method": {"name": "HSE06, without phonons or spin–orbit coupling, but for the values that name the coupling", "program": "dft", "known_error": "In our tests on eight chalcogenides of divalent manganese, HSE06 missed the measured gap by 0.3 eV on average, and was about 1 eV too narrow in the one oxide."}, "notes": ["Whether the gap is direct is judged in the zone of the magnetic cell, which is twice as large as the crystal's primitive cell and folds its bands.", "That is with the moments along c, and is only an estimate, since a magnet's band edges may be other states in the two methods.", "The remaining notes are on the crystal's structure and ground state.", "r²SCAN+rVV10 can choose the wrong magnetic order, or give one to a crystal that really has none."], "values": {"band_gap_eV": 1.35, "gap_type": "indirect", "least_direct_gap_eV": 1.59, "band_gap_with_spin_orbit_eV": 1.19}, "structure": {"cell": {"a": 8.757, "c": 7.114}, "sites": [["Rb", "4c", 0, 0.5, 0], ["Mn", "2a", 0, 0, 0], ["Ge", "2b", 0, 0, 0.5], ["Te", "8i", 0.1632, 0.1632, 0.2667]], "relaxed_in": "r²SCAN+rVV10", "starting_structure": "a calculated one from the Alexandria database"}, "ground_state": {"method": "r²SCAN+rVV10", "program": "dft", "energy_above_hull_meV_per_atom": 0, "band_gap_eV": 0.8, "band_gap_with_spin_orbit_eV": 0.64, "magnetic_order": "antiferromagnetic"}, "notes_on_the_results": {"notes": ["The gap with spin–orbit coupling is HSE06's, less the 0.16 eV that the coupling takes from the gap in r²SCAN+rVV10 on this structure."]}, "run_times": {"this_property": ["HSE06 single point with band energies (16 atoms, 16 k-points, bands at 3 k-points, spin-polarised): 2.3 min on 16 vCPUs (Intel Xeon)."]}}